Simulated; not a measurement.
{"formula": "MnFe2AuN", "space_group": "P4/mmm", "property": "optical response and colour of a metal", "method": {"name": "r²SCAN", "program": "dft", "known_error": "In our tests on 21 metals, its reflectance near 633 nm missed the measured one by 4 percentage points in the median, but by 19 to 28 in copper, TiN and AuAl₂, and in an earlier test by 38 in VN."}, "notes": ["The spectrum is that of independent particles, without local fields or spin–orbit coupling. The free electrons' damping isn't calculated, but taken as 0.1 eV. The transitions between bands are smeared by 0.1 eV, and their lifetimes, which would smooth peaks and dips, are left out.", "A reflectance is a flat surface's at normal incidence, and the colour is that of its mirror reflection in daylight. They and ε are means over polarisations. The film is free-standing and has that mean ε, and the sunlight is AM1.5G. The sphere is far smaller than the wavelength, and a value for a range is a mean over photon energy.", "r²SCAN puts the filled d bands of Au too high, so any transitions from them begin too low, in a true metal by some tenths of an eV. These are the figures of the magnetic order that is given, and can change much with that order. The plasma energy and colour can be far off if the moments are false.", "The lowest plasmon is taken as the first energy at which ε₁ rises through zero with an ε₂ under 2, or under 5 if that zero is sharp. The strongest peak of energy loss can lie far higher. Over 8 eV ε₁ often grazes zero, so the plasmon can be many eV wide, and another zero could have counted. Its energy hasn't been tested against measurement.", "The remaining notes are on the crystal's structure and ground state.", "r²SCAN can give a metal moments that are too large, or that the real one lacks, and can choose the wrong order."], "values": {"unscreened_plasma_energy_of_free_electrons_eV": 3.15, "least_unscreened_plasma_energy_over_polarisations_eV": 3.09, "polarisation_of_plasmon_and_onset": "none, as they are those of the mean ε", "lowest_plasmon_eV": 21.2, "interband_onset_eV": null, "reflectance_percent": {"450 nm": 43, "550 nm": 48, "633 nm": 49, "650 nm": 49}, "permittivity_at_633_nm": {"ε1": 4.1, "ε2": 19}, "interband_ε2": {"0.5 eV": 47, "0.75 eV": 24, "1 eV": 21, "1.25 eV": 23, "1.5 eV": 20, "2 eV": 18, "3 eV": 14, "5 eV": 11}, "colour_CIELAB": {"L*": 75, "a*": 0, "b*": 4, "C*": 4}, "sunlight_absorbed_by_an_opaque_piece_percent": 49, "daylight_through_a_10_nm_film_percent": 27, "width_of_hyperbolic_range_eV": 0.0, "absorption_of_a_small_sphere_in_water_um2_per_um3": {"400 to 700 nm": 14, "700 to 1350 nm": 5.8}, "mean_interband_ε2_from_800_to_2500_nm": 24}, "structure": {"cell": {"a": 3.85, "c": 4.076}, "sites": [["Mn", "1a", 0, 0, 0], ["Fe", "2e", 0, 0.5, 0.5], ["Au", "1c", 0.5, 0.5, 0], ["N", "1b", 0, 0, 0.5]], "relaxed_in": "r²SCAN", "starting_structure": "a calculated one from the Open Quantum Materials Database"}, "ground_state": {"method": "r²SCAN", "program": "dft", "energy_above_hull_meV_per_atom": 34, "magnetic_order": "ferromagnetic"}, "notes_on_the_results": {"notes": ["The free electrons' plasma energy is 3.15 eV (3.1 across c and 3.3 along c). The mean ε₁ first rises through zero at 0.87 eV, but with an ε₂ of 24 that is too damped to count as a plasmon. The lowest zero that is sharp, or has little loss, is the plasmon at 21.20 eV.", "Up to 8 eV, the mean ε₂ of the transitions between bands has a local peak of 12 at 5.2 eV. It is already over 1 at 0.3 eV, the lowest energy that is looked at, so no onset is given. A clear window, in which it stays under 1 just above the plasmon, is looked for only where the plasmon lies under 5 eV.", "The absorption of a small sphere of it in water has no strong, clear peak between 0.5 and 5 eV, but rises to 39 μm² per μm³ by 5 eV. The sphere's plasmon needs ε₁ near −3.5 and a small ε₂.", "From 2.97 eV to 3.30 eV, ε₁ is negative for one polarisation and positive for another, and that is the widest of several such stretches. But to count as hyperbolic it has to be larger in size than ε₂ in both, and no such range is 0.05 eV wide. Within that stretch it comes nearest at 3.08 eV, where ε is 2.6 + 15i across c and −0.93 + 12i along c."]}, "run_times": {"this_property": ["r²SCAN single point with independent-particle optics (5 atoms, 1,458 k-points, 77 bands, k·p interpolation between the k-points, spin-polarised): 1.9 min on 4 vCPUs (AMD EPYC)."]}}